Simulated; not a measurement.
{"title": "Infrared bands before and after a step. AsH₃(g) → AsH₂* + H*, at the two atoms of one dimer (bare Si and bare Si) on Si₀.₇₅Ge₀.₂₅(001)-2×1", "sort": "dissociative adsorption", "process": "epitaxy on Si₀.₇₅Ge₀.₂₅ from the vapour, or its doping, pretreatment or contamination", "equation": "AsH₃(g) → AsH₂* + H*", "surface": "Si₀.₇₅Ge₀.₂₅(001)-2×1: rows of dimers, eight to a cell. It is clean. The site is the two atoms of one dimer (Si and Si), which are bare. In the equation, * marks a group on the surface.", "molecules": ["arsine"], "series": [{"series": "dissociative adsorption, as the crystal changes (reaction: AsH₃(g) → AsH₂* + H*; face: (001)-2×1; cover of the other sites: none; site: the two atoms of one dimer)", "what_changes": "the crystal", "here": "Si₀.₇₅Ge₀.₂₅, at the two atoms of one dimer (bare Si and bare Si)"}, {"series": "dissociative adsorption, as the strain changes (reaction: AsH₃(g) → AsH₂* + H*; crystal: Si₀.₇₅Ge₀.₂₅; face: (001)-2×1; cover of the other sites: none; at the two atoms of one dimer (bare Si and bare Si))", "what_changes": "the strain", "here": "none"}, {"series": "dissociative adsorption, as the reaction changes (crystal: Si₀.₇₅Ge₀.₂₅; face: (001)-2×1; cover of the other sites: none; at the two atoms of one dimer (bare Si and bare Si))", "what_changes": "the reaction", "here": "AsH₃(g) → AsH₂* + H*"}], "method": {"structures": "The slab has 7 atomic layers, and was built at the weighted mean of the r²SCAN+rVV10 lattice constants of Si and Ge. Its atoms are in one fixed random arrangement, apart from the site's, and other arrangements would give other values. Its lowest two layers are held, as is the underside's ending of H. The top's reconstruction and cover were chosen, and weren't tested against others. A learned potential (or in a few steps a rule) proposed the step's product, and r²SCAN+rVV10 in our DFT code relaxed it and the surface before the step. Lower forms may exist. The periodic cell is 15.53 by 15.53 Å at 90°, with about 10 Å of vacuum along z. For this record each method relaxed all but the 64 held atoms again, in that same cell, by our quasi-Newton optimiser on VASP's forces, to 0.015 eV/Å unless a doubt says otherwise.", "dft": "Plane-wave PAW DFT in VASP 6.6.1, with a cutoff of 520 eV, the single k-point (0.25, 0.25), Gaussian smearing of 0.02 eV, a dipole correction, and no spin unless a note says so. The slab's Ge has no semicore shells, but for some or all of the atoms that move. A value is r²SCAN+rVV10's unless it names another method.", "vibrations": "Each method's force constants are from central differences of its forces, at ±0.03 Å, or ±0.015 Å for an H on C, N, O, F or another H. Only the atoms whose positions are listed move: the added and the reacting groups, some other groups whose bond to H the step stretches, shortens or turns, and some of the atoms that hold them. The others are held in place, and atoms that a translation of the slab relates share their constants.", "bands": "A band gathers nearby modes with one assignment, and gives their summed intensity and their mean wavenumber, weighted by the intensities of r²SCAN+rVV10's modes. Another method's modes, and those with every moving H replaced by D, are matched by overlap, and left out where that is poor. Modes under 300 cm⁻¹ aren't given, nor the slab's own, nor most that are dark because like groups move out of phase. A band's coupling is the kinetic energy that the held neighbours would have as free masses, as a share of its own. It's stated from 4%, where the band is less sure, and the band is left out from 8%, or from 30% for a ligand's own motion. Some that are given still lie among the slab's own phonons, and would mix with them.", "assignments": "Our code makes the assignments, by each bond's share of the potential energy and the bends' kinetic energies. Shares are rough for bends, and for bonds in a ring or a bridge, so a name with a share under half is unsure too. “On” lists a group's bonded neighbours, and a dash says nothing of a bond's order. Symmetric and antisymmetric compare a bridge's bonds to like atoms, and otherwise the like bonds of the atom that is named first. A force constant is the Cartesian one between the bond's two atoms, along the bond, and not a valence one.", "intensities": "An intensity is the usual double-harmonic one, per mole of cells, for only the named directions of the field. The normal one is from the slope of the whole cell's dipole, so it includes the slab's screening, and is that for a field in the vacuum. That slope is found from the forces in fields of ±0.1 V/Å. The in-plane one sums both directions, from PBEsol's Born charges by perturbation theory, with no dipole correction. These are rough on so few k-points, and what their sum misses zero by is taken off the slab's own heavy atoms. ", "anharmonicity": "“With anharmonicity” is an estimate for stretches of H, which takes each bond as a Morse oscillator whose exponent is from DFT's forces at ±0.06 Å, with one exponent for all of a carbon's H. It's rough for hydrogen-bonded groups."}, "known_errors": ["Against 31 measured bands of groups on semiconductors, r²SCAN+rVV10's wavenumbers (with anharmonicity for stretches of H, and otherwise harmonic) are a median 0.6% off, or 12 cm⁻¹, with 12 too high. 30 are within 6%, and the worst is 7% off. Of 23 differences of 20 cm⁻¹ or more between like bands, 23 have the right sign, and their median error is 30%. That passed our marks, which were a median of 2.5%, nine in ten within 6%, four signs in five, and differences to 50%.", "Intensities weren't checked on surfaces. In 21 measured bands of 8 small gases, r²SCAN+rVV10's are a median 18% off, and lie between 0.7 and 1.6 times the measured ones, which are themselves unsure by 10 to 20%.", "On 10 structures, letting one more shell of atoms move moved the bands above 1200 cm⁻¹ by a median of under 0.1% (at most 0.9%), and moved or split the lower ones by a median 0.7% (at most 7.4%). The former's intensities of over 10 km/mol changed by a median of under 1% (at most 87%).", "On 10 structures, a cutoff of 800 eV with finer grids (or on a metal a finer k-mesh and semicore shells) moved the bands above 1200 cm⁻¹ by a median 0.4% (at most 0.9%), and moved or split the lower ones by a median 0.2% (at most 2.1%). The former's intensities of over 10 km/mol changed by a median 3% (at most 25%).", "Wavenumbers are unscaled, and are for this one structure at rest, with its periodic images moving in phase. Overtones, Fermi resonances, line widths, temperature, other conformers and sites, and coupling to groups that are held are all left out."], "after_the_step": {"moving_atoms": "Si₂AsH₃", "modes_given": "8 of 18", "bands": [{"assignment": "Si–H stretch of SiH on three Si", "at": "Si12", "modes": 1, "harmonic_per_cm": {"r²SCAN+rVV10": 2161, "rev-vdW-DF2": 2083, "PBEsol": 2096}, "with_anharmonicity_per_cm": 2082, "harmonic_with_D_per_cm": 1555, "normal_intensity_km_per_mol": {"r²SCAN+rVV10": 12, "rev-vdW-DF2": 12, "PBEsol": 9.7}, "in_plane_intensity_km_per_mol": {"PBEsol": 19}, "bond_Å": {"r²SCAN+rVV10": 1.492, "rev-vdW-DF2": 1.505, "PBEsol": 1.506}, "force_constant_eV_per_Å2": 16.2}, {"assignment": "antisymmetric As–H stretch of AsH₂ on Si", "at": "As145", "modes": 1, "harmonic_per_cm": {"r²SCAN+rVV10": 2147, "rev-vdW-DF2": 2055, "PBEsol": 2070}, "with_anharmonicity_per_cm": 2066, "harmonic_with_D_per_cm": 1529, "normal_intensity_km_per_mol": {"r²SCAN+rVV10": 3.3, "rev-vdW-DF2": 3.8, "PBEsol": 2.2}, "in_plane_intensity_km_per_mol": {"PBEsol": 35}, "bond_Å": {"r²SCAN+rVV10": 1.525, "rev-vdW-DF2": 1.541, "PBEsol": 1.538}, "force_constant_eV_per_Å2": 16.4}, {"assignment": "symmetric As–H stretch of AsH₂ on Si", "at": "As145", "modes": 1, "harmonic_per_cm": {"r²SCAN+rVV10": 2129, "rev-vdW-DF2": 2037, "PBEsol": 2053}, "with_anharmonicity_per_cm": 2047, "harmonic_with_D_per_cm": 1515, "normal_intensity_km_per_mol": {"r²SCAN+rVV10": 0.3, "rev-vdW-DF2": 0.1, "PBEsol": 0.8}, "in_plane_intensity_km_per_mol": {"PBEsol": 51}, "bond_Å": {"r²SCAN+rVV10": 1.525, "rev-vdW-DF2": 1.541, "PBEsol": 1.538}, "force_constant_eV_per_Å2": 16.4}, {"assignment": "scissor of AsH₂ on Si", "at": "As145", "modes": 1, "harmonic_per_cm": {"r²SCAN+rVV10": 969, "rev-vdW-DF2": 937, "PBEsol": 926}, "harmonic_with_D_per_cm": 690, "normal_intensity_km_per_mol": {"r²SCAN+rVV10": 1.0, "rev-vdW-DF2": 0.6, "PBEsol": 0.5}, "in_plane_intensity_km_per_mol": {"PBEsol": 26}}, {"assignment": "rock of AsH₂ on Si", "at": "As145", "modes": 1, "harmonic_per_cm": {"r²SCAN+rVV10": 635, "rev-vdW-DF2": 608, "PBEsol": 603}, "harmonic_with_D_per_cm": 466, "normal_intensity_km_per_mol": {"r²SCAN+rVV10": 1.7, "rev-vdW-DF2": 1.8, "PBEsol": 2.0}, "in_plane_intensity_km_per_mol": {"PBEsol": 77}}, {"assignment": "bend of SiH on three Si", "at": "Si12", "modes": 2, "harmonic_per_cm": {"r²SCAN+rVV10": 625, "rev-vdW-DF2": 596, "PBEsol": 589}, "range_per_cm": [614, 627], "harmonic_with_D_per_cm": 463, "normal_intensity_km_per_mol": {"r²SCAN+rVV10": 0.1, "rev-vdW-DF2": 0.1, "PBEsol": 0.1}, "in_plane_intensity_km_per_mol": {"PBEsol": 840}}, {"assignment": "wag of AsH₂ on Si", "at": "As145", "modes": 1, "harmonic_per_cm": {"r²SCAN+rVV10": 595, "rev-vdW-DF2": 573, "PBEsol": 562}, "harmonic_with_D_per_cm": 443, "normal_intensity_km_per_mol": {"r²SCAN+rVV10": 4.1, "rev-vdW-DF2": 4.2, "PBEsol": 3.8}, "in_plane_intensity_km_per_mol": {"PBEsol": 43}}], "agreement": "rev-vdW-DF2's wavenumbers lie a mean 4.0% below r²SCAN+rVV10's, and it agrees on the order of 3 of 3 pairs of bands 20 to 200 cm⁻¹ apart. PBEsol's wavenumbers lie a mean 4.4% below r²SCAN+rVV10's, and it agrees on the order of 3 of 3 pairs of bands 20 to 200 cm⁻¹ apart.", "positions_Å": "Si11 8.48 7.83 13.86; Si12 10.88 7.77 13.84; As145 7.75 8.00 16.12; H146 11.46 7.78 15.21; H147 7.89 6.50 16.33; H148 6.29 7.85 15.70"}, "difference_spectrum": {"about": "r²SCAN+rVV10's harmonic spectrum of the moving groups alone, after the step less before, for a field along the normal, with Gaussian lines 20 cm⁻¹ wide at half height. These are its largest peaks above 1030 cm⁻¹ that come from the bands given, each as the km/mol of one line of the same height. A band that only shifts makes a loss beside a gain, though one of the two can be too low or too weak to be listed. Gases aren't included. Nor are any groups that were held, whose intensities can change by as much or more, as an adsorbate screens or turns them.", "peaks": [{"per_cm": 2160, "gain": 13, "mostly": "Si–H stretch of SiH on three Si"}]}, "notes": ["No bands were calculated before the step, where the reacting site has only bare atoms."], "run_times": ["r²SCAN+rVV10 relaxation in VASP, after a rough warm-up in PBEsol (148 atoms): 966 s on 32 vCPUs (Intel Xeon).", "r²SCAN+rVV10 force constants and dipole derivatives by finite differences in VASP, after a rough warm-up in PBEsol, 2 runs (148 atoms): 4,845 to 6,647 s each on 32 vCPUs (AMD EPYC).", "r²SCAN+rVV10 forces in two fields along the normal in VASP, after a rough warm-up in PBEsol (148 atoms): 1,479 s on 32 vCPUs (AMD EPYC).", "rev-vdW-DF2 relaxation in VASP, after a rough warm-up in PBEsol (148 atoms): 2,798 s on 16 vCPUs (Intel Xeon).", "rev-vdW-DF2 force constants and dipole derivatives by finite differences in VASP, after a rough warm-up in PBEsol (148 atoms): 10,751 s on 16 vCPUs (AMD EPYC).", "rev-vdW-DF2 forces in two fields along the normal in VASP, after a rough warm-up in PBEsol (148 atoms): 1,235 s on 16 vCPUs (AMD EPYC).", "PBEsol relaxation in VASP, after a rough warm-up in PBEsol (148 atoms): 1,350 s on 16 vCPUs (AMD EPYC).", "PBEsol force constants and dipole derivatives by finite differences in VASP, after a rough warm-up in PBEsol (148 atoms): 6,090 s on 16 vCPUs (AMD EPYC).", "PBEsol Born charges by perturbation theory in VASP, after a rough warm-up in PBEsol (148 atoms): 3,754 s on 16 vCPUs (AMD EPYC).", "PBEsol forces in two fields along the normal in VASP, after a rough warm-up in PBEsol (148 atoms): 680 s on 16 vCPUs (AMD EPYC)."]}